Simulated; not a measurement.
{"formula": "Y2Ni15Zn2", "space_group": "R-3m", "property": "Bader charges", "method": {"name": "r²SCAN, with Bader's analysis of the density", "program": "our DFT code", "known_error": "In our tests on over 100 crystals, our DFT code's and VASP's mean charges of an element differed by 0.01 e in the median, and by about 0.3 e at most, in perchlorates, where our DFT code's match a calculation with all the electrons."}, "notes": ["Sites are numbered by element in the order of the structure's list, and are given only where an element's atoms differ by 0.05 e or more.", "A Bader charge is not an oxidation state: in a salt it's usually smaller, and in an alloy it also counts how the atoms share the space.", "Our own script averages the atoms' charges, and gives any maximum of the density on a bond between two like atoms of a non-metal or metalloid to those atoms.", "Electrons between the atoms, as in an electride, count as an atom's unless the density has a maximum there."], "caution": "The crystal's structure or ground state is in some doubt; see the notes after the results.", "structure": {"cell": {"a": 8.253, "c": 12.056}, "sites": [["Y", "6c", 0, 0, 0.3467], ["Ni", "9d", 0.5, 0, 0.5], ["Ni", "18f", 0.297, 0, 0], ["Ni", "18h", 0.1661, 0.8339, 0.1782], ["Zn", "6c", 0, 0, 0.0997]], "relaxed_in": "r²SCAN", "starting_structure": "a calculated one from the Alexandria database"}, "values": {"mean_charges_e": {"Y": 1.76, "Ni": -0.27, "Zn": 0.26}, "charges_of_unlike_sites_e": {"Ni1": -0.26, "Ni2": -0.23, "Ni3": -0.31}, "mean_basin_volumes_Å3": {"Y": 14.0, "Ni": 12.4, "Zn": 11.6}}, "ground_state": {"method": "r²SCAN", "program": "our DFT code", "energy_above_hull_meV_per_atom": 26, "magnetic_order": "ferromagnetic"}, "notes_on_the_results": {"notes": ["The remaining notes are on the crystal's structure and ground state.", "DFT often gives a metal weak moments that the real one lacks, so this one's may not be real."]}, "run_times": {"this_property": ["Our DFT code, r²SCAN single point with Bader charges (19 atoms, 400 k-points, spin-polarised): 66 s on 16 vCPUs (AMD EPYC)."]}}